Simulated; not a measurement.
{"series": "added F, on bare Cu(110)", "what_changes": "the coverage", "about": "These values are gathered from the members' own records, and the series may have further members that aren't given here. A pair of members is compared in the methods that have both. The methods disagree on it if two put it in opposite orders, each by more than any stated margin, and it's otherwise too close to tell if one is within that margin. Signs are counted likewise. A percentage is null where the mean size is within the margin. Agreement between methods doesn't show that they're right.", "quantities": [{"quantity": "the mean energy of 1/2 F₂(g) → F(surface), in eV", "methods_and_checks": ["r²SCAN+rVV10, on the lowest structures that a search on learned potentials and DFT's relaxations found. A mean or a change counts from the starting surface. RPBE and rev-vdW-DF2 are single points on the r²SCAN+rVV10 structures and lattice, and of those only rev-vdW-DF2 has dispersion. The cell keeps the untreated lattice, so a modified layer can be strained. Energies have no zero-point, thermal or spin–orbit terms, and none is a barrier. Against measurements, r²SCAN+rVV10 overbound atoms on metals by a mean 12% of their bonds (28% for halogens), where RPBE erred by 5%, and its shifts of levels were off by 38%. Both missed our marks."], "members": [{"member": "1.4 per nm², or 1/8 for each (1×1) cell of the unreconstructed face", "note": "The added atoms lie on the surface, and break none of its back bonds.", "r²SCAN+rVV10": -3.47, "RPBE": -2.88, "rev-vdW-DF2": -3.14}, {"member": "2.8 per nm², or 1/4 for each (1×1) cell of the unreconstructed face", "note": "The added atoms lie on the surface, and break none of its back bonds.", "r²SCAN+rVV10": -3.46, "RPBE": -2.87, "rev-vdW-DF2": -3.14}, {"member": "5.6 per nm², or 1/2 for each (1×1) cell of the unreconstructed face", "note": "The added atoms lie on the surface, and break none of its back bonds.", "r²SCAN+rVV10": -3.45, "RPBE": -2.84, "rev-vdW-DF2": -3.11}, {"member": "8.4 per nm², or 3/4 for each (1×1) cell of the unreconstructed face", "note": "The added atoms lie on the surface, and break none of its back bonds.", "r²SCAN+rVV10": -3.26, "RPBE": -2.6, "rev-vdW-DF2": -2.91}, {"member": "11.2 per nm², or 1 for each (1×1) cell of the unreconstructed face", "note": "Back bonds broken in the cell: 11. Added atoms that lie beneath a neighbour: 0. Atoms other than H, N, O, S and halogens that lie over 1.2 Å from the starting places that they best match: 2 Cu (up to 4.5 Å; 1 lifted by over 1.5 Å, and at most 1.6). New bonds among the surface's own atoms: 4 Cu–Cu. A structure with no broken back bond, and no added atom beneath a neighbour, is within 0.01 eV for each added atom, which is too near to rank.", "r²SCAN+rVV10": -3.14, "RPBE": -2.48, "rev-vdW-DF2": -2.8}, {"member": "16.7 per nm², or 3/2 for each (1×1) cell of the unreconstructed face", "note": "Back bonds broken in the cell: 19. Added atoms that lie beneath a neighbour: 6. Atoms other than H, N, O, S and halogens that lie over 1.2 Å from the starting places that they best match: 3 Cu (up to 2.8 Å; 3 lifted by over 1.5 Å, and at most 2.2).", "r²SCAN+rVV10": -3.03, "RPBE": -2.34, "rev-vdW-DF2": -2.64}, {"member": "22.3 per nm², or 2 for each (1×1) cell of the unreconstructed face", "note": "Back bonds broken in the cell: 24. Added atoms that lie beneath a neighbour: 4. Atoms other than H, N, O, S and halogens that lie over 1.2 Å from the starting places that they best match: 4 Cu (up to 2.2 Å; 4 lifted by over 1.5 Å, and at most 1.9).", "r²SCAN+rVV10": -2.97, "RPBE": -2.21, "rev-vdW-DF2": -2.56}], "agreement": {"margin": 0.03, "all methods": {"on_each_member's_sign": {"agree": 7, "disagree": 0}, "on_each_pair's_order": {"agree": 18, "disagree": 0, "too_close_to_tell": 3}}, "RPBE against r²SCAN+rVV10": {"on_each_member's_sign": {"agree": 7, "disagree": 0}, "on_each_pair's_order": {"agree": 18, "disagree": 0, "too_close_to_tell": 3}, "mean_difference": 0.651, "mean_absolute_difference_as_percent_of_the_mean_size": 20.0, "mean_absolute_difference_in_changes_between_members_as_percent_of_their_mean_size": 28.5}, "rev-vdW-DF2 against r²SCAN+rVV10": {"on_each_member's_sign": {"agree": 7, "disagree": 0}, "on_each_pair's_order": {"agree": 18, "disagree": 0, "too_close_to_tell": 3}, "mean_difference": 0.354, "mean_absolute_difference_as_percent_of_the_mean_size": 10.9, "mean_absolute_difference_in_changes_between_members_as_percent_of_their_mean_size": 15.0}}}, {"quantity": "the change of the work function, in eV", "methods_and_checks": [{"for": ["1.4 per nm², or 1/8 for each (1×1) cell of the unreconstructed face", "2.8 per nm², or 1/4 for each (1×1) cell of the unreconstructed face", "5.6 per nm², or 1/2 for each (1×1) cell of the unreconstructed face", "8.4 per nm², or 3/4 for each (1×1) cell of the unreconstructed face"], "about": "r²SCAN+rVV10, on the lowest structures that a search on learned potentials and DFT's relaxations found. A mean or a change counts from the starting surface. RPBE and rev-vdW-DF2 are single points on the r²SCAN+rVV10 structures and lattice, and of those only rev-vdW-DF2 has dispersion. The cell keeps the untreated lattice, so a modified layer can be strained. Energies have no zero-point, thermal or spin–orbit terms, and none is a barrier. Against measurements, r²SCAN+rVV10 overbound atoms on metals by a mean 12% of their bonds (28% for halogens), where RPBE erred by 5%, and its shifts of levels were off by 38%. Both missed our marks."}, {"for": ["11.2 per nm², or 1 for each (1×1) cell of the unreconstructed face", "16.7 per nm², or 3/2 for each (1×1) cell of the unreconstructed face", "22.3 per nm², or 2 for each (1×1) cell of the unreconstructed face"], "about": "r²SCAN+rVV10, on the lowest structures that a search on learned potentials and DFT's relaxations found. A mean or a change counts from the starting surface. RPBE and rev-vdW-DF2 are single points on the r²SCAN+rVV10 structures and lattice, and of those only rev-vdW-DF2 has dispersion. The cell keeps the untreated lattice, so a modified layer can be strained. Energies have no zero-point, thermal or spin–orbit terms, and none is a barrier. Against measurements, r²SCAN+rVV10 overbound atoms on metals by a mean 12% of their bonds (28% for halogens), where RPBE erred by 5%, and its shifts of levels were off by 38%. Both missed our marks. A rebuilt layer's shift of levels depends on the structure that its search ended in, which all the methods share. In 76 such layers a second search moved it by a mean 22% (0.24 eV) in r²SCAN+rVV10, and by up to 2 eV, with a change of sign. It moved 78 plain overlayers' shifts by a mean 4%, and seven of those by 0.05 to 0.5 eV."}], "members": [{"member": "1.4 per nm², or 1/8 for each (1×1) cell of the unreconstructed face", "r²SCAN+rVV10": 0.5, "RPBE": 0.49, "rev-vdW-DF2": 0.49}, {"member": "2.8 per nm², or 1/4 for each (1×1) cell of the unreconstructed face", "r²SCAN+rVV10": 0.98, "RPBE": 0.96, "rev-vdW-DF2": 0.95}, {"member": "5.6 per nm², or 1/2 for each (1×1) cell of the unreconstructed face", "r²SCAN+rVV10": 1.92, "RPBE": 1.85, "rev-vdW-DF2": 1.83}, {"member": "8.4 per nm², or 3/4 for each (1×1) cell of the unreconstructed face", "r²SCAN+rVV10": 2.56, "RPBE": 2.43, "rev-vdW-DF2": 2.42}, {"member": "11.2 per nm², or 1 for each (1×1) cell of the unreconstructed face", "r²SCAN+rVV10": 1.37, "RPBE": 1.3, "rev-vdW-DF2": 1.33}, {"member": "16.7 per nm², or 3/2 for each (1×1) cell of the unreconstructed face", "r²SCAN+rVV10": 1.81, "RPBE": 1.86, "rev-vdW-DF2": 1.9}, {"member": "22.3 per nm², or 2 for each (1×1) cell of the unreconstructed face", "r²SCAN+rVV10": 1.91, "RPBE": 1.89, "rev-vdW-DF2": 1.93}], "agreement": {"margin": 0.03, "all methods": {"on_each_member's_sign": {"agree": 7, "disagree": 0}, "on_each_pair's_order": {"agree": 18, "disagree": 1, "too_close_to_tell": 2}}, "RPBE against r²SCAN+rVV10": {"on_each_member's_sign": {"agree": 7, "disagree": 0}, "on_each_pair's_order": {"agree": 18, "disagree": 0, "too_close_to_tell": 3}, "mean_difference": -0.0386, "mean_absolute_difference_as_percent_of_the_mean_size": 3.3, "mean_absolute_difference_in_changes_between_members_as_percent_of_their_mean_size": 8.3}, "rev-vdW-DF2 against r²SCAN+rVV10": {"on_each_member's_sign": {"agree": 7, "disagree": 0}, "on_each_pair's_order": {"agree": 18, "disagree": 1, "too_close_to_tell": 2}, "mean_difference": -0.0286, "mean_absolute_difference_as_percent_of_the_mean_size": 3.8, "mean_absolute_difference_in_changes_between_members_as_percent_of_their_mean_size": 10.9}}}, {"quantity": "the energy to take off Cu(g), in eV", "methods_and_checks": ["r²SCAN+rVV10. Each value is one local removal from the lowest structure that a search found, with ligands from within 5 Å. What stays behind was only relaxed, so a value is an upper bound, and can jump by several eV between members with the atom that was within reach and how well its hole heals. All the methods share those structures, so their agreement doesn't make such a jump a trend in etching. None has been checked against a measurement. RPBE and rev-vdW-DF2 are single points on the r²SCAN+rVV10 structures and lattice, and of those only rev-vdW-DF2 has dispersion. The cell keeps the untreated lattice, so a modified layer can be strained. Energies have no zero-point, thermal or spin–orbit terms, and none is a barrier."], "members": [{"member": "1.4 per nm², or 1/8 for each (1×1) cell of the unreconstructed face", "note": "Bonds cut: 7 Cu–Cu and 1 Cu–F. With the rest in its lowest known form it would be 4.51 eV in r²SCAN+rVV10.", "r²SCAN+rVV10": 4.64, "RPBE": 3.43, "rev-vdW-DF2": 4.03}, {"member": "2.8 per nm², or 1/4 for each (1×1) cell of the unreconstructed face", "note": "Bonds cut: 7 Cu–Cu and 1 Cu–F. With the rest in its lowest known form it would be 4.50 eV in r²SCAN+rVV10.", "r²SCAN+rVV10": 4.63, "RPBE": 3.43, "rev-vdW-DF2": 4.02}, {"member": "5.6 per nm², or 1/2 for each (1×1) cell of the unreconstructed face", "note": "Bonds cut: 7 Cu–Cu and 1 Cu–F.", "r²SCAN+rVV10": 4.58, "RPBE": 3.36, "rev-vdW-DF2": 3.98}, {"member": "8.4 per nm², or 3/4 for each (1×1) cell of the unreconstructed face", "note": "Bonds cut: 7 Cu–Cu and 2 Cu–F.", "r²SCAN+rVV10": 4.39, "RPBE": 3.18, "rev-vdW-DF2": 3.81}, {"member": "11.2 per nm², or 1 for each (1×1) cell of the unreconstructed face", "note": "Bonds cut: 5 Cu–Cu and 2 Cu–F.", "r²SCAN+rVV10": 4.16, "RPBE": 3.09, "rev-vdW-DF2": 3.62}, {"member": "16.7 per nm², or 3/2 for each (1×1) cell of the unreconstructed face", "note": "Bonds cut: 6 Cu–Cu and 2 Cu–F.", "r²SCAN+rVV10": 4.42, "RPBE": 3.02, "rev-vdW-DF2": 3.79}, {"member": "22.3 per nm², or 2 for each (1×1) cell of the unreconstructed face", "note": "Bonds cut: 7 Cu–Cu and 3 Cu–F.", "r²SCAN+rVV10": 4.22, "RPBE": 3.01, "rev-vdW-DF2": 3.64}], "agreement": {"margin": 0.03, "all methods": {"on_each_member's_sign": {"agree": 7, "disagree": 0}, "on_each_pair's_order": {"agree": 16, "disagree": 2, "too_close_to_tell": 3}}, "RPBE against r²SCAN+rVV10": {"on_each_member's_sign": {"agree": 7, "disagree": 0}, "on_each_pair's_order": {"agree": 16, "disagree": 2, "too_close_to_tell": 3}, "mean_difference": -1.22, "mean_absolute_difference_as_percent_of_the_mean_size": 27.4, "mean_absolute_difference_in_changes_between_members_as_percent_of_their_mean_size": 42.0}, "rev-vdW-DF2 against r²SCAN+rVV10": {"on_each_member's_sign": {"agree": 7, "disagree": 0}, "on_each_pair's_order": {"agree": 18, "disagree": 0, "too_close_to_tell": 3}, "mean_difference": -0.593, "mean_absolute_difference_as_percent_of_the_mean_size": 13.4, "mean_absolute_difference_in_changes_between_members_as_percent_of_their_mean_size": 14.7}}}, {"quantity": "the energy to take off CuF(g), in eV", "methods_and_checks": ["r²SCAN+rVV10. Each value is one local removal from the lowest structure that a search found, with ligands from within 5 Å. What stays behind was only relaxed, so a value is an upper bound, and can jump by several eV between members with the atom that was within reach and how well its hole heals. All the methods share those structures, so their agreement doesn't make such a jump a trend in etching. None has been checked against a measurement. RPBE and rev-vdW-DF2 are single points on the r²SCAN+rVV10 structures and lattice, and of those only rev-vdW-DF2 has dispersion. The cell keeps the untreated lattice, so a modified layer can be strained. Energies have no zero-point, thermal or spin–orbit terms, and none is a barrier."], "members": [{"member": "1.4 per nm², or 1/8 for each (1×1) cell of the unreconstructed face", "note": "Bonds cut: 7 Cu–Cu and 1 Cu–F. It had 1 of its 1 ligand already.", "r²SCAN+rVV10": 4.49, "RPBE": 3.01, "rev-vdW-DF2": 3.76}, {"member": "2.8 per nm², or 1/4 for each (1×1) cell of the unreconstructed face", "note": "Bonds cut: 7 Cu–Cu and 1 Cu–F. It had 1 of its 1 ligand already.", "r²SCAN+rVV10": 4.48, "RPBE": 2.98, "rev-vdW-DF2": 3.74}, {"member": "5.6 per nm², or 1/2 for each (1×1) cell of the unreconstructed face", "note": "Bonds cut: 7 Cu–Cu and 1 Cu–F. It had 1 of its 1 ligand already.", "r²SCAN+rVV10": 4.38, "RPBE": 2.81, "rev-vdW-DF2": 3.64}, {"member": "8.4 per nm², or 3/4 for each (1×1) cell of the unreconstructed face", "note": "Bonds cut: 1 Cu–F and 7 Cu–Cu. It had 1 of its 1 ligand already.", "r²SCAN+rVV10": 4.04, "RPBE": 2.41, "rev-vdW-DF2": 3.3}, {"member": "11.2 per nm², or 1 for each (1×1) cell of the unreconstructed face", "note": "Bonds cut: 5 Cu–Cu and 3 Cu–F. It had 1 of its 1 ligand already.", "r²SCAN+rVV10": 3.61, "RPBE": 2.09, "rev-vdW-DF2": 2.91}, {"member": "16.7 per nm², or 3/2 for each (1×1) cell of the unreconstructed face", "note": "Bonds cut: 6 Cu–Cu and 3 Cu–F. It had 1 of its 1 ligand already.", "r²SCAN+rVV10": 3.77, "RPBE": 1.97, "rev-vdW-DF2": 3.0}, {"member": "22.3 per nm², or 2 for each (1×1) cell of the unreconstructed face", "note": "Bonds cut: 7 Cu–Cu and 4 Cu–F. It had 1 of its 1 ligand already.", "r²SCAN+rVV10": 3.64, "RPBE": 1.34, "rev-vdW-DF2": 2.64}], "agreement": {"margin": 0.03, "all methods": {"on_each_member's_sign": {"agree": 7, "disagree": 0}, "on_each_pair's_order": {"agree": 18, "disagree": 1, "too_close_to_tell": 2}}, "RPBE against r²SCAN+rVV10": {"on_each_member's_sign": {"agree": 7, "disagree": 0}, "on_each_pair's_order": {"agree": 18, "disagree": 1, "too_close_to_tell": 2}, "mean_difference": -1.69, "mean_absolute_difference_as_percent_of_the_mean_size": 41.5, "mean_absolute_difference_in_changes_between_members_as_percent_of_their_mean_size": 64.3}, "rev-vdW-DF2 against r²SCAN+rVV10": {"on_each_member's_sign": {"agree": 7, "disagree": 0}, "on_each_pair's_order": {"agree": 19, "disagree": 0, "too_close_to_tell": 2}, "mean_difference": -0.774, "mean_absolute_difference_as_percent_of_the_mean_size": 19.1, "mean_absolute_difference_in_changes_between_members_as_percent_of_their_mean_size": 19.9}}}, {"quantity": "the energy to take off CuF₂(g), in eV", "methods_and_checks": ["r²SCAN+rVV10. Each value is one local removal from the lowest structure that a search found, with ligands from within 5 Å. What stays behind was only relaxed, so a value is an upper bound, and can jump by several eV between members with the atom that was within reach and how well its hole heals. All the methods share those structures, so their agreement doesn't make such a jump a trend in etching. None has been checked against a measurement. RPBE and rev-vdW-DF2 are single points on the r²SCAN+rVV10 structures and lattice, and of those only rev-vdW-DF2 has dispersion. The cell keeps the untreated lattice, so a modified layer can be strained. Energies have no zero-point, thermal or spin–orbit terms, and none is a barrier."], "members": [{"member": "2.8 per nm², or 1/4 for each (1×1) cell of the unreconstructed face", "note": "Bonds cut: 7 Cu–Cu and 4 Cu–F. It had none of its 2 ligands, and took 2 from other atoms.", "r²SCAN+rVV10": 4.69, "RPBE": 3.14, "rev-vdW-DF2": 4.08}, {"member": "5.6 per nm², or 1/2 for each (1×1) cell of the unreconstructed face", "note": "Bonds cut: 7 Cu–Cu and 3 Cu–F. It had 1 of its 2 ligands, and took 1 from other atoms.", "r²SCAN+rVV10": 4.63, "RPBE": 2.96, "rev-vdW-DF2": 3.97}, {"member": "8.4 per nm², or 3/4 for each (1×1) cell of the unreconstructed face", "note": "Bonds cut: 7 Cu–Cu and 3 Cu–F. It had 2 of its 2 ligands already. With the rest in its lowest known form it would be 3.59 eV in r²SCAN+rVV10.", "r²SCAN+rVV10": 3.87, "RPBE": 2.03, "rev-vdW-DF2": 3.2}, {"member": "11.2 per nm², or 1 for each (1×1) cell of the unreconstructed face", "note": "Bonds cut: 5 Cu–Cu and 4 Cu–F. It had 2 of its 2 ligands already. With the rest in its lowest known form it would be 3.19 eV in r²SCAN+rVV10.", "r²SCAN+rVV10": 3.39, "RPBE": 1.67, "rev-vdW-DF2": 2.78}, {"member": "16.7 per nm², or 3/2 for each (1×1) cell of the unreconstructed face", "note": "Bonds cut: 5 Cu–F. It had 2 of its 2 ligands already.", "r²SCAN+rVV10": 3.25, "RPBE": 1.63, "rev-vdW-DF2": 2.46}, {"member": "22.3 per nm², or 2 for each (1×1) cell of the unreconstructed face", "note": "Bonds cut: 7 Cu–Cu and 9 Cu–F. It had 2 of its 2 ligands, but by the net change it left 2 of those behind, and took 2 from other atoms.", "r²SCAN+rVV10": 2.96, "RPBE": 0.32, "rev-vdW-DF2": 2.05}], "agreement": {"margin": 0.03, "all methods": {"on_each_member's_sign": {"agree": 6, "disagree": 0}, "on_each_pair's_order": {"agree": 15, "disagree": 0}}, "RPBE against r²SCAN+rVV10": {"on_each_member's_sign": {"agree": 6, "disagree": 0}, "on_each_pair's_order": {"agree": 15, "disagree": 0}, "mean_difference": -1.84, "mean_absolute_difference_as_percent_of_the_mean_size": 48.4, "mean_absolute_difference_in_changes_between_members_as_percent_of_their_mean_size": 46.4}, "rev-vdW-DF2 against r²SCAN+rVV10": {"on_each_member's_sign": {"agree": 6, "disagree": 0}, "on_each_pair's_order": {"agree": 15, "disagree": 0}, "mean_difference": -0.708, "mean_absolute_difference_as_percent_of_the_mean_size": 18.6, "mean_absolute_difference_in_changes_between_members_as_percent_of_their_mean_size": 15.4}}}]}